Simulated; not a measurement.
{"formula": "Ca3Pd3Al8", "space_group": "C2/m", "property": "Bader charges", "method": {"name": "r²SCAN, with Bader's analysis of the density", "program": "our DFT code", "known_error": "In our tests on over 100 crystals, our DFT code's and VASP's mean charges of an element differed by 0.01 e in the median, and by about 0.3 e at most, in perchlorates, where our DFT code's match a calculation with all the electrons."}, "notes": ["Sites are numbered by element in the order of the structure's list, and are given only where an element's atoms differ by 0.05 e or more.", "A Bader charge is not an oxidation state: in a salt it's usually smaller, and in an alloy it also counts how the atoms share the space.", "Our own script averages the atoms' charges, and gives any maximum of the density on a bond between two like atoms of a non-metal or metalloid to those atoms.", "Electrons between the atoms, as in an electride, count as an atom's unless the density has a maximum there."], "values": {"mean_charges_e": {"Ca": 1.31, "Pd": -2.67, "Al": 0.51}, "charges_of_unlike_sites_e": {"Ca1": 1.37, "Ca2": 1.29, "Pd1": -3.05, "Pd2": -2.48, "Al1": -0.05, "Al2": 1.28, "Al3": -0.18, "Al4": 0.99}, "mean_basin_volumes_Å3": {"Ca": 13.5, "Pd": 31.6, "Al": 16.0}}, "structure": {"cell": {"a": 15.733, "b": 4.44, "c": 9.014, "beta": 123.37}, "sites": [["Ca", "2a", 0, 0, 0], ["Ca", "4i", 0.2877, 0, 0.2976], ["Pd", "2c", 0, 0, 0.5], ["Pd", "4i", 0.3345, 0, 0.0011], ["Al", "4i", 0.1344, 0, 0.4231], ["Al", "4i", 0.1394, 0, 0.8428], ["Al", "4i", 0.3446, 0, 0.7225], ["Al", "4i", 0.4951, 0, 0.325]], "relaxed_in": "r²SCAN", "starting_structure": "a calculated one from the Alexandria database"}, "ground_state": {"method": "r²SCAN", "program": "our DFT code", "energy_above_hull_meV_per_atom": 67, "magnetic_order": "none"}, "run_times": {"this_property": ["Our DFT code, r²SCAN single point with Bader charges (14 atoms, 360 k-points): 19 s on 16 vCPUs (AMD EPYC)."]}}